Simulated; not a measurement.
{"formula": "La3BeSbS7", "space_group": "P6_3", "property": "lattice thermal conductivity", "of": {"temperature_K": 600}, "method": {"name": "the phonons' Boltzmann equation with three-phonon, four-phonon and isotope scattering, and wave-like tunnelling between branches, on forces from r²SCAN", "program": "The DFT code, phono3py 4.13 and FourPhonon 1.3, with our own scripts for the force constants", "known_error": "In our test of r²SCAN near 300 K on 7 crystals with such strongly damped phonons, it was typically a factor of 1.4 from the measured value, and mostly too low."}, "notes": ["The crystal is taken as perfectly ordered, and any mixing of its elements on one kind of site, as in a solid solution, would usually lower the conductivity, and greatly if their masses differ widely.", "The conductivity is a mean over directions, for the perfect lattice as it is at 0 K, whether or not that survives to this temperature.", "The force constants were fitted to the forces in 58 randomly displaced supercells, with Born charges found by perturbation theory with r²SCAN.", "The strongest bonds set the cubic forces' share, which says little of a loosely held atom.", "The carriers' medians are weighted by the heat that each mode carries, and that of the free path needn't be the product of the other two. These medians follow whichever modes still carry the heat, so more scattering can raise them.", "Branches are counted from the lowest at each wavevector.", "The phonons' mesh has 225 wavevectors, and a listed mode's share of the heat is that of all its equivalent wavevectors together. The modes nearest Γ also stand for the longer waves that the mesh misses, so their shares, and those of the lowest frequencies, depend on the mesh.", "Tunnelling between branches is in the conductivity, and is left out of the shares of the heat and of the medians.", "An element's sites are numbered in the order in which the structure lists them.", "Wavevectors q are in the reciprocal axes of the conventional cell.", "The values leave out spin–orbit coupling.", "The remaining notes are on the crystal's structure and ground state.", "The gap in r²SCAN is typically 20 to 30% too narrow, by our tests."], "caution": "Some of these results are doubtful; see the notes after them.", "values": {"conductivity_W_per_m_K": 0.72, "conductivity_by_axis_W_per_m_K": {"a": 0.67, "b": 0.67, "c": 0.8}, "isotopically_pure_conductivity_W_per_m_K": 0.72, "conductivity_in_100_nm_grains_W_per_m_K": 0.64, "conductivity_by_axis_within_one_100_nm_grain_W_per_m_K": {"a": 0.6, "b": 0.6, "c": 0.73}, "frequency_below_which_heat_is_carried_in_100_nm_grains_cm-1": {"50%": 34, "90%": 103}, "percent_of_heat_by_the_lowest_three_branches_in_100_nm_grains": 73, "lattice_thermal_diffusivity_mm2_per_s": 0.43, "isochoric_heat_capacity_MJ_per_m3_K": 1.68, "heat_carriers": {"median_free_path_nm": 13, "median_speed_km_per_s": 2.1, "median_lifetime_ps": 5.2, "percent_of_heat_capacity_that_carries_half_the_heat": 0.43}, "frequency_below_which_heat_is_carried_cm-1": {"50%": 33, "90%": 94}, "percent_of_heat_by_frequency_cm-1": {"0 to 20": 17, "20 to 40": 46, "40 to 60": 19, "60 to 80": 5, "80 to 100": 4, "100 to 120": 1, "120 to 140": 1, "140 to 160": 1, "160 to 180": 1, "180 to 200": 1, "over 200": 4}, "percent_of_heat_by_branch": {"1": 26, "2": 30, "3": 22, "4": 2, "5": 2, "6": 1, "7 to 72": 17}, "modes_that_carry_the_most_heat": [{"branch": 3, "at": "q = (1/5, 0, 0)", "equivalent_wavevectors": 6, "frequency_cm-1": 32, "speed_km_per_s": 3.9, "lifetime_ps": 7.3, "percent_of_heat": 9.0}, {"branch": 2, "at": "q = (1/5, 0, 1/9)", "equivalent_wavevectors": 12, "frequency_cm-1": 24, "speed_km_per_s": 2.4, "lifetime_ps": 9.1, "percent_of_heat": 6.9}, {"branch": 2, "at": "q = (1/5, 0, 0)", "equivalent_wavevectors": 6, "frequency_cm-1": 20, "speed_km_per_s": 2.5, "lifetime_ps": 13, "percent_of_heat": 6.9}, {"branch": 3, "at": "q = (1/5, 0, 1/9)", "equivalent_wavevectors": 12, "frequency_cm-1": 40, "speed_km_per_s": 3.5, "lifetime_ps": 4.1, "percent_of_heat": 6.9}, {"branch": 1, "at": "q = (1/5, 0, 0)", "equivalent_wavevectors": 6, "frequency_cm-1": 19, "speed_km_per_s": 2.4, "lifetime_ps": 13, "percent_of_heat": 6.2}, {"branch": 1, "at": "q = (1/5, 0, 1/9)", "equivalent_wavevectors": 12, "frequency_cm-1": 19, "speed_km_per_s": 2.0, "lifetime_ps": 8.6, "percent_of_heat": 4.7}, {"branch": 1, "at": "q = (0, 0, 1/9)", "equivalent_wavevectors": 2, "frequency_cm-1": 16, "speed_km_per_s": 2.8, "lifetime_ps": 19, "percent_of_heat": 3.2}, {"branch": 2, "at": "q = (0, 0, 1/9)", "equivalent_wavevectors": 2, "frequency_cm-1": 16, "speed_km_per_s": 2.5, "lifetime_ps": 20, "percent_of_heat": 2.7}], "heat_capacity_weighted_anharmonic_linewidth_percent_of_frequency": 5.4, "cubic_forces_at_classical_thermal_displacements_percent_of_harmonic": 27, "four_phonon_percent_of_heat_carrying_phonons_scattering": 9, "tunnelling_percent_of_conductivity": 37}, "structure": {"cell": {"a": 10.232, "c": 6.36}, "sites": [["La", "6c", 0.143, 0.3977, 0], ["Be", "2b", "1/3", "2/3", 0.4124], ["Sb", "2a", 0, 0, 0.2383], ["S", "2b", "1/3", "2/3", 0.7576], ["S", "6c", 0.0973, 0.2521, 0.5632], ["S", "6c", 0.1142, 0.5917, 0.2822]], "relaxed_in": "r²SCAN", "starting_structure": "a calculated one from the Materials Project"}, "ground_state": {"method": "r²SCAN", "program": "dft", "energy_above_hull_meV_per_atom": 96, "magnetic_order": "none"}, "notes_on_the_results": {"notes": ["The conductivity would be 7% higher without four-phonon scattering, and unchanged in the relaxation-time approximation.", "Our own correction for the longest sound waves, which phono3py's mesh samples poorly, gives 12% of the conductivity.", "The grains' walls are taken to scatter every phonon. The conductivity in grains includes 0.27 W/(m K) of tunnelling, which was calculated again with the walls' scattering added to the modes' widths. The values by axis within one grain include tunnelling.", "Tunnelling isn't calculated again for the mean values without four-phonon scattering and with one isotope of each element, but is held at 0.27 W/(m K).", "By the fitted force constants, the lowest optical mode at Γ is 54 cm⁻¹, with 70% of its kinetic energy on La, 15% on S and 14% on Sb; and the lowest mode of the waves that double the cell, at M, is 40 cm⁻¹, moving the atoms mostly perpendicular to c, with 57% of its kinetic energy on La, 22% on S (12% on S2) and 21% on Sb. Under 40 cm⁻¹ the fit can be off by tens of cm⁻¹, and can hide a weak instability. A mode can be low because its atoms are heavy, so these shares needn't show which atom is held most loosely.", "At 600 K its phonons are strongly damped. Heat then also shifts their frequencies, which is left out, and can change the value by a third or more.", "A separate calculation of its harmonic spectrum, by frozen waves, found no imaginary mode at its own wavevectors."]}, "run_times": {"this_property": ["Drawing of randomly displaced supercells: 2 s on 4 vCPUs (AMD EPYC).", "r²SCAN single point, 62 runs: from 11 s (72 atoms, 4 k-points) to 92 s (120 atoms, 9 k-points) on 16 vCPUs, summing to 39 min.", "r²SCAN DFPT permittivity and Born charges with their ground state (24 atoms, 45 k-points, further k-points of its own for the field's response): 60 s on 16 vCPUs (Intel Xeon).", "phono3py and FourPhonon, phonon Boltzmann transport with three-phonon scattering and randomly sampled four-phonon processes, after a fit of force constants to given forces (24 atoms, 225 three-phonon q-points): 2.8 min on 16 vCPUs (AMD EPYC).", "Together these used 12 vCPU-hours."]}}